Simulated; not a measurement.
{"formula": "Ag4InGa", "space_group": "Cmcm", "property": "relaxed structure and formation energy", "method": {"name": "r²SCAN", "program": "dft", "known_error": "On alloys and other crystals with few anions or none in our tests, it missed measured formation enthalpies by 0.05 eV per atom and volumes by 1.5% on average. Its competing phases and elements may have used any of our builds. Put on one zero, their energies agreed within 0.13 meV per atom in nine of ten, but about one magnetic run in fifty ended in another state."}, "notes": ["A learned potential took the relaxation's first steps, and DFT finished it. No distortion of lower symmetry was looked for, except any that an order of spins or orbitals brings, so the crystal may be unstable against one.", "The hull is built from a list of measured and predicted phases of these elements, in the same method. Most of those were relaxed by a learned potential and then loosely by DFT, which in a few left the potential's cell as it was.", "In our tests the cohesive energies of 22 transition metals missed by 0.4 eV per atom on average, and a compound carries its elements' errors in proportion.", "The states at the Fermi level are averaged over about 0.1 eV.", "A label such as Ag1 counts that element's sites, in the structure's order.", "The formation energy is relative to fcc Ag, tetragonal In and α-Ga.", "Our list of phases has no other structure of this formula, so none was compared."], "structure": {"cell": {"a": 8.641, "b": 11.045, "c": 4.545}, "sites": [["Ag", "8g", 0.1649, 0.1693, 0.25], ["Ag", "8g", 0.1706, 0.4267, 0.25], ["In", "4c", 0, 0.6765, 0.25], ["Ga", "4c", 0, 0.9362, 0.25]], "relaxed_in": "r²SCAN", "before_relaxation": {"source": "a calculated one from the Alexandria database", "space_group": "C2/c", "cell": {"a": 8.674, "b": 11.003, "c": 4.717, "beta": 90.78}, "sites": [["Ag", "8f", 0.165, 0.1684, 0.2394], ["Ag", "8f", 0.1712, 0.4273, 0.2569], ["In", "4e", 0, 0.6754, 0.25], ["Ga", "4e", 0, 0.9398, 0.25]]}}, "values": {"formation_energy_eV_per_atom": 0.001, "energy_above_hull_meV_per_atom": 41, "cohesive_energy_eV_per_atom": 2.78, "band_gap_eV": 0.0, "states_at_fermi_level_per_eV_per_atom": 0.21, "unenhanced_sommerfeld_coefficient_mJ_per_K2_per_mol_of_atoms": 0.5, "density_g_per_cm3": 9.43, "volume_Å3_per_atom": 18.07, "magnetic_order": "none", "dimensions_of_bonding": 3, "is_polar": false, "nearest_neighbours_Å": {"Ga–Ga": 2.67, "Ag–Ag": 2.79, "In–Ga": 2.87}, "neighbours": {"Ag1": "7 Ag at 2.84 to 3.24 Å, 3 In (1 at 2.90 and 2 at 3.18 Å) and 3 Ga (2 at 2.92 and 1 at 2.94 Å)", "Ag2": "7 Ag at 2.79 to 3.03 Å, 1 Ga at 2.85 Å and 3 In (2 at 2.94 and 1 at 3.13 Å)", "In": "1 Ga at 2.87 Å and 12 Ag at 2.90 to 3.18 Å", "Ga": "2 Ga at 2.67 Å, 8 Ag (2 at 2.85, 4 at 2.92 and 2 at 2.94 Å) and 1 In at 2.87 Å"}, "lowest_mixture_of_other_formulas": [{"formula": "Ag3In", "space_group": "Pmmn", "share_of_atoms": 0.667, "formation_energy_eV_per_atom": -0.054, "structure_is_by_analogy": true}, {"formula": "Ag3Ga", "space_group": "R3", "share_of_atoms": 0.222, "formation_energy_eV_per_atom": -0.014, "structure_is_by_analogy": true}, {"formula": "Ga", "share_of_atoms": 0.111}], "energy_above_that_mixture_meV_per_atom": 41}, "notes_on_the_results": {"notes": ["The crystal's relaxation began in space group C2/c with 12 atoms in the primitive cell, and ended within 0.03 Å of the higher symmetry of space group Cmcm.", "No lower state came from starting with parallel spins."]}, "run_times": {"relaxation_and_ground_state": ["The learned potential PET-MAD, first guess at the structure, which DFT may not use (12 atoms): 8 s on 4 vCPUs (AMD EPYC).", "r²SCAN single point, 2 runs (12 atoms): 18 s (168 k-points, light settings) and 22 s (54 k-points, spin-polarised) on 4 vCPUs (Intel Xeon).", "r²SCAN single point, 2 runs (12 atoms, 168 k-points, spin-polarised, light settings): 10 to 20 s each on 16 vCPUs (Intel Xeon).", "r²SCAN relaxation, 2 runs (12 atoms): 17 s (192 k-points, 8 steps) and 58 s (432 k-points, 9 steps) on 16 vCPUs (Intel Xeon).", "r²SCAN single point with band energies (12 atoms, 216 k-points, bands at 294 k-points): 20 s on 16 vCPUs (AMD EPYC).", "Together these used 37 vCPU-minutes."]}}